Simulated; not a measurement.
{"formula": "Ba3Dy2O5Cl2", "space_group": "I4/mmm", "property": "refractive index and optical absorption", "method": {"name": "r²SCAN by independent particles, moved to HSE06's gap, without excitons, local fields, phonons or spin–orbit coupling", "program": "our DFT code"}, "notes": ["The 4f electrons of Dy are held in the core, so every transition from or to them is missing, and the real crystal can absorb light below these onsets.", "Coordinates of k are in the reciprocal axes of the conventional cell.", "The remaining notes are on the crystal's structure and ground state.", "Dy is calculated as trivalent, with its 4f electrons held in the core, so their moment and levels are left out. Its PAW file is pslibrary's, regenerated with an added f projector that was set by agreement with VASP.", "The gap in r²SCAN is usually too narrow, but the 4f levels that are left out, above all Pr's and Tb's, can really lie inside a wide gap, and make the real one narrower still."], "structure": {"cell": {"a": 4.423, "c": 24.914}, "sites": [["Ba", "2a", 0, 0, 0], ["Ba", "4e", 0, 0, 0.1617], ["Dy", "4e", 0, 0, 0.4146], ["O", "2b", 0, 0, 0.5], ["O", "8g", 0, 0.5, 0.0968], ["Cl", "4e", 0, 0, 0.2948]], "relaxed_in": "r²SCAN", "starting_structure": "a calculated one from the Open Quantum Materials Database"}, "values": {"refractive_index_at_long_wavelengths": 1.87, "electronic_permittivity": 3.5, "refractive_index_at_589_nm": 1.9, "refractive_index_at_589_nm_by_polarisation": {"across c": 1.9, "along c": 1.91}, "birefringence_at_long_wavelengths": 0.005, "birefringence_at_589_nm": 0.005, "abbe_number": 41, "onset_of_direct_absorption_at_1_per_μm_eV": 5.86, "onset_above_band_gap_eV": 0.78, "onset_of_direct_absorption_at_10_per_μm_eV": 6.34, "direct_absorption_at_589_nm_per_μm": 0, "efficiency_of_an_ideal_solar_cell_0.5_μm_thick_by_direct_absorption_percent": 0.0}, "ground_state": {"method": "r²SCAN", "program": "our DFT code", "energy_above_hull_meV_per_atom": 0, "magnetic_order_without_4f_moments": "none"}, "notes_on_the_results": {"notes": ["Every transition is moved up by 0.99 eV, which makes the least direct gap 5.10 eV, as in HSE06. That is also its band gap, to within 0.02 eV.", "The transition across r²SCAN's least direct gap, at the zone-boundary point k = (0, 0, 1), is forbidden or nearly so: its Kane energy 2|p|²/m is under 0.01 eV. The first transition at that point whose mean Kane energy is 1 eV or more lies 0.79 eV higher.", "Direct absorption that is under 1 per μm, but can still matter in a thick piece, begins at the least direct gap of 5.10 eV.", "Some polarisation reaches 1 per μm at 5.86 eV, and at 6.11 eV all of them do, a spread of 0.25 eV. By axis, it is first reached at 5.86 eV across c and 6.11 eV along c.", "Up to 12 eV, the mean ε₂, smoothed, has peaks of 5.3 at 7.2 eV and 5.6 at 9.4 eV.", "The onsets share the error of HSE06's gap. In our tests on crystals other than halides to which it gave 4 to 6 eV, HSE06 missed 14 measured band gaps by 0.4 eV on average, nearly always too narrow, and 28 edges of absorption by as much, either way."], "on_the_method": {"known_error": "We have no test with 4f electrons held in the core, and in our tests on 54 other crystals with direct gaps over 1.2 eV, it missed the refractive index measured below the gap by 3% on average."}}, "run_times": {"this_property": ["Our DFT code, HSE06 single point with band energies (12 atoms, 25 k-points, bands at 4 k-points): 53 s on 16 vCPUs (AMD EPYC).", "Our DFT code, r²SCAN single point with independent-particle optics, 2 runs (12 atoms, 100 k-points): 9 s (1 k-point for the optics, 50 empty bands) and 3.0 min (73 empty bands) on 4 vCPUs (AMD EPYC).", "Together these used 27 vCPU-minutes."]}}